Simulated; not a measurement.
{"material": "amorphous Ba₀.₉La₀.₁O₁.₀₅ on GaN", "family": "amorphous insulators on GaN and silicon carbide", "design": {"channel": "GaN", "host": "Ba", "guest": "La", "share": 0.1, "nitrogen": 0}, "what": "one periodic stack of amorphous Ba₀.₉La₀.₁O₁.₀₅ and GaN(0001), with two interfaces", "formula": "Ba41Ga120La4H18N120O56", "method": "Quenched from the melt with the learned potential PET-MAD, and partly relaxed in r²SCAN with the channel's inner planes held. The barriers use this stack's line-up, HSE06 edges for the channel, and dielectric-dependent PBE0 edges for the vibrating glass. The channel is two mirrored halves, whose backs are capped with hydrogen and face each other across a gap.", "check_against_measurements": {"summary": "Barriers for holes were compared with 18 photoemission values from three groups, mostly of simple oxides on GaN. A change of insulator within one group's values was 0.63 eV off, against 1.03 eV for predicting no change, but among the metal oxides alone it was hardly better than predicting no change. Barriers for electrons failed the same check (1.6 eV off, no better than no change), and oxynitrides, the interface's own dipole and the other properties are unchecked.", "properties": {"barrier for holes": {"bar": "missed, with an error in a change of 0.63 eV, where 0.5 was allowed and predicting no change gives 1.03", "least_change_taken_as_resolved": "0.65 eV"}}, "failed": {"barrier for electrons": "an error in a change of 1.63 eV, against a bar of 0.50 and 1.60 for predicting no change"}}, "known_limit": "Against 12 measured cases on GaN and SiC, ten of this method's conduction edges were within about 0.8 eV, as often high as low. MgO's was about 3 eV too low, and that of an oxide of Al and Ti 1.5 eV too high. So a change in the barrier for electrons between insulators was no better than predicting none.", "caveats": ["By our own rule, a cell is partly crystallised if its cations' strongest Bragg peak is over half a perfect crystal's. Glassy ones have 0.15 to 0.4 of it, and some lie between.", "The hybrid's gaps of these glasses can miss those of real films by about 2 eV either way. Silica's is 9.9 eV against a measured 8.9 (Afanas'ev and Stesmans, 2000), and MgO's barriers on GaN are 2.3 eV for holes and 0.1 for electrons, against a measured 1.2 and 2.8 (Supardan and colleagues, 2019)."], "quench_ps": 13.8, "partly_crystallised": false, "strongest_bragg_peak_of_the_cations": 0.314, "barriers_ev": {"electrons": 0.941, "holes": -0.229}, "r2scan_gap_at_one_k_point_ev": 1.63, "largest_force_left_ev_angstrom": 0.181, "structure_from_learned_potential": {"lattice_angstrom": [[9.567, 5.524, 0.0], [-9.567, 5.524, 0.0], [0.0, 0.0, 53.786]], "sites_fractional": [["Ga", 0.9967, 0.4984, 0.5238], ["Ga", 0.1637, 0.8303, 0.5135], ["Ga", 0.0172, 0.0035, 0.5241], ["Ga", 0.1677, 0.3395, 0.5249], ["Ga", 0.3398, 0.6866, 0.5205], ["Ga", 0.3457, 0.1671, 0.5229], ["Ga", 0.4967, 0.5032, 0.5246], ["Ga", 0.6742, 0.8344, 0.5137], ["Ga", 0.4814, 0.979, 0.522], ["Ga", 0.6599, 0.328, 0.5161], ["Ga", 0.8301, 0.666, 0.5238], ["Ga", 0.827, 0.1593, 0.525], ["N", 0.1633, 0.6624, 0.5088], ["N", 0.3305, 0.9967, 0.5081], ["N", 0.1779, 0.1745, 0.5114], ["N", 0.3328, 0.5104, 0.5115], ["N", 0.5108, 0.8374, 0.5066], ["N", 0.4997, 0.3401, 0.5093], ["N", 0.6651, 0.6628, 0.5096], ["N", 0.8447, 0.0022, 0.511], ["N", 0.6559, 0.1557, 0.5114], ["N", 0.8295, 0.498, 0.5104], ["N", 0.9963, 0.8301, 0.5093], ["N", 0.9935, 0.3287, 0.5117], ["Ga", 0.1659, 0.6635, 0.4723], ["Ga", 0.335, 0.0022, 0.472], ["Ga", 0.1686, 0.1687, 0.4746], ["Ga", 0.333, 0.5005, 0.4745], ["Ga", 0.4998, 0.8335, 0.4712], ["Ga", 0.4983, 0.3345, 0.4729], ["Ga", 0.6658, 0.6629, 0.4729], ["Ga", 0.8378, 0.0035, 0.4733], ["Ga", 0.6661, 0.1638, 0.4736], ["Ga", 0.8348, 0.5013, 0.4734], ["Ga", 0.997, 0.8333, 0.4727], ["Ga", 0.9999, 0.3328, 0.4748], ["N", 0.0, 0.5, 0.4615], ["N", 0.1667, 0.8333, 0.4615], ["N", 0.0, 0.0, 0.4615], ["N", 0.1667, 0.3333, 0.4615], ["N", 0.3333, 0.6667, 0.4615], ["N", 0.3333, 0.1667, 0.4615], ["N", 0.5, 0.5, 0.4615], ["N", 0.6667, 0.8333, 0.4615], ["N", 0.5, 0.0, 0.4615], ["N", 0.6667, 0.3333, 0.4615], ["N", 0.8333, 0.6667, 0.4615], ["N", 0.8333, 0.1667, 0.4615], ["Ga", 0.0, 0.5, 0.4251], ["Ga", 0.1667, 0.8333, 0.4251], ["Ga", 0.0, 0.0, 0.4251], ["Ga", 0.1667, 0.3333, 0.4251], ["Ga", 0.3333, 0.6667, 0.4251], ["Ga", 0.3333, 0.1667, 0.4251], ["Ga", 0.5, 0.5, 0.4251], ["Ga", 0.6667, 0.8333, 0.4251], ["Ga", 0.5, 0.0, 0.4251], ["Ga", 0.6667, 0.3333, 0.4251], ["Ga", 0.8333, 0.6667, 0.4251], ["Ga", 0.8333, 0.1667, 0.4251], ["N", 0.1667, 0.6667, 0.4132], ["N", 0.3333, 1.0, 0.4132], ["N", 0.1667, 0.1667, 0.4132], ["N", 0.3333, 0.5, 0.4132], ["N", 0.5, 0.8333, 0.4132], ["N", 0.5, 0.3333, 0.4132], ["N", 0.6667, 0.6667, 0.4132], ["N", 0.8333, 1.0, 0.4132], ["N", 0.6667, 0.1667, 0.4132], ["N", 0.8333, 0.5, 0.4132], ["N", 0.0, 0.8333, 0.4132], ["N", 1.0, 0.3333, 0.4132], ["Ga", 0.1667, 0.6667, 0.3768], ["Ga", 0.3333, 1.0, 0.3768], ["Ga", 0.1667, 0.1667, 0.3768], ["Ga", 0.3333, 0.5, 0.3768], ["Ga", 0.5, 0.8333, 0.3768], ["Ga", 0.5, 0.3333, 0.3768], ["Ga", 0.6667, 0.6667, 0.3768], ["Ga", 0.8333, 1.0, 0.3768], ["Ga", 0.6667, 0.1667, 0.3768], ["Ga", 0.8333, 0.5, 0.3768], ["Ga", 0.0, 0.8333, 0.3768], ["Ga", 1.0, 0.3333, 0.3768], ["N", 0.0, 0.5, 0.3649], ["N", 0.1667, 0.8333, 0.3649], ["N", 0.0, 0.0, 0.3649], ["N", 0.1667, 0.3333, 0.3649], ["N", 0.3333, 0.6667, 0.3649], ["N", 0.3333, 0.1667, 0.3649], ["N", 0.5, 0.5, 0.3649], ["N", 0.6667, 0.8333, 0.3649], ["N", 0.5, 0.0, 0.3649], ["N", 0.6667, 0.3333, 0.3649], ["N", 0.8333, 0.6667, 0.3649], ["N", 0.8333, 0.1667, 0.3649], ["Ga", 0.0, 0.5, 0.3285], ["Ga", 0.1667, 0.8333, 0.3285], ["Ga", 0.0, 0.0, 0.3285], ["Ga", 0.1667, 0.3333, 0.3285], ["Ga", 0.3333, 0.6667, 0.3285], ["Ga", 0.3333, 0.1667, 0.3285], ["Ga", 0.5, 0.5, 0.3285], ["Ga", 0.6667, 0.8333, 0.3285], ["Ga", 0.5, 0.0, 0.3285], ["Ga", 0.6667, 0.3333, 0.3285], ["Ga", 0.8333, 0.6667, 0.3285], ["Ga", 0.8333, 0.1667, 0.3285], ["N", 0.1667, 0.6667, 0.3166], ["N", 0.3333, 1.0, 0.3166], ["N", 0.1667, 0.1667, 0.3166], ["N", 0.3333, 0.5, 0.3166], ["N", 0.5, 0.8333, 0.3166], ["N", 0.5, 0.3333, 0.3166], ["N", 0.6667, 0.6667, 0.3166], ["N", 0.8333, 1.0, 0.3166], ["N", 0.6667, 0.1667, 0.3166], ["N", 0.8333, 0.5, 0.3166], ["N", 0.0, 0.8333, 0.3166], ["N", 1.0, 0.3333, 0.3166], ["H", 0.3333, 1.0, 0.2976], ["H", 0.1667, 0.1667, 0.2976], ["H", 0.3333, 0.5, 0.2976], ["H", 0.5, 0.8333, 0.2976], ["H", 0.6667, 0.6667, 0.2976], ["H", 0.6667, 0.1667, 0.2976], ["H", 0.8333, 0.5, 0.2976], ["H", 0.0, 0.8333, 0.2976], ["H", 1.0, 0.3333, 0.2976], ["Ga", 0.9913, 0.4806, 0.9972], ["Ga", 0.1569, 0.8245, 0.9963], ["Ga", 0.0027, 0.0182, 0.9973], ["Ga", 0.1625, 0.3493, 0.0011], ["Ga", 0.3263, 0.6612, 0.0055], ["Ga", 0.3386, 0.1691, 0.9964], ["Ga", 0.4966, 0.4974, 0.9981], ["Ga", 0.6662, 0.8289, 0.9977], ["Ga", 0.4971, 0.9958, 0.9965], ["Ga", 0.6915, 0.3416, 0.0001], ["Ga", 0.8349, 0.6719, 0.0076], ["Ga", 0.8269, 0.1615, 0.0082], ["N", 0.157, 0.6592, 0.0111], ["N", 0.3279, 0.9943, 0.0093], ["N", 0.1735, 0.18, 0.0101], ["N", 0.3362, 0.5008, 0.0136], ["N", 0.4983, 0.8299, 0.0107], ["N", 0.512, 0.335, 0.0094], ["N", 0.6626, 0.6637, 0.012], ["N", 0.8291, 0.9953, 0.0123], ["N", 0.6595, 0.1622, 0.0123], ["N", 0.8434, 0.5108, 0.0141], ["N", 0.0009, 0.8453, 0.0105], ["N", 0.9907, 0.3267, 0.0147], ["Ga", 0.1634, 0.6661, 0.048], ["Ga", 0.3326, 0.9995, 0.0464], ["Ga", 0.1686, 0.1686, 0.0471], ["Ga", 0.3342, 0.4992, 0.0494], ["Ga", 0.5013, 0.8348, 0.0479], ["Ga", 0.5011, 0.3332, 0.0468], ["Ga", 0.6635, 0.6658, 0.0487], ["Ga", 0.8334, 0.997, 0.0489], ["Ga", 0.663, 0.1658, 0.0491], ["Ga", 0.8344, 0.4995, 0.0497], ["Ga", 0.0035, 0.8377, 0.0482], ["Ga", 0.0009, 0.3347, 0.0502], ["N", 0.0, 0.5, 0.0602], ["N", 0.1667, 0.8333, 0.0602], ["N", 0.0, 0.0, 0.0602], ["N", 0.1667, 0.3333, 0.0602], ["N", 0.3333, 0.6667, 0.0602], ["N", 0.3333, 0.1667, 0.0602], ["N", 0.5, 0.5, 0.0602], ["N", 0.6667, 0.8333, 0.0602], ["N", 0.5, 0.0, 0.0602], ["N", 0.6667, 0.3333, 0.0602], ["N", 0.8333, 0.6667, 0.0602], ["N", 0.8333, 0.1667, 0.0602], ["Ga", 0.0, 0.5, 0.0966], ["Ga", 0.1667, 0.8333, 0.0966], ["Ga", 0.0, 0.0, 0.0966], ["Ga", 0.1667, 0.3333, 0.0966], ["Ga", 0.3333, 0.6667, 0.0966], ["Ga", 0.3333, 0.1667, 0.0966], ["Ga", 0.5, 0.5, 0.0966], ["Ga", 0.6667, 0.8333, 0.0966], ["Ga", 0.5, 0.0, 0.0966], ["Ga", 0.6667, 0.3333, 0.0966], ["Ga", 0.8333, 0.6667, 0.0966], ["Ga", 0.8333, 0.1667, 0.0966], ["N", 0.1667, 0.6667, 0.1085], ["N", 0.3333, 1.0, 0.1085], ["N", 0.1667, 0.1667, 0.1085], ["N", 0.3333, 0.5, 0.1085], ["N", 0.5, 0.8333, 0.1085], ["N", 0.5, 0.3333, 0.1085], ["N", 0.6667, 0.6667, 0.1085], ["N", 0.8333, 1.0, 0.1085], ["N", 0.6667, 0.1667, 0.1085], ["N", 0.8333, 0.5, 0.1085], ["N", 0.0, 0.8333, 0.1085], ["N", 1.0, 0.3333, 0.1085], ["Ga", 0.1667, 0.6667, 0.1449], ["Ga", 0.3333, 1.0, 0.1449], ["Ga", 0.1667, 0.1667, 0.1449], ["Ga", 0.3333, 0.5, 0.1449], ["Ga", 0.5, 0.8333, 0.1449], ["Ga", 0.5, 0.3333, 0.1449], ["Ga", 0.6667, 0.6667, 0.1449], ["Ga", 0.8333, 1.0, 0.1449], ["Ga", 0.6667, 0.1667, 0.1449], ["Ga", 0.8333, 0.5, 0.1449], ["Ga", 0.0, 0.8333, 0.1449], ["Ga", 1.0, 0.3333, 0.1449], ["N", 0.0, 0.5, 0.1568], ["N", 0.1667, 0.8333, 0.1568], ["N", 0.0, 0.0, 0.1568], ["N", 0.1667, 0.3333, 0.1568], ["N", 0.3333, 0.6667, 0.1568], ["N", 0.3333, 0.1667, 0.1568], ["N", 0.5, 0.5, 0.1568], ["N", 0.6667, 0.8333, 0.1568], ["N", 0.5, 0.0, 0.1568], ["N", 0.6667, 0.3333, 0.1568], ["N", 0.8333, 0.6667, 0.1568], ["N", 0.8333, 0.1667, 0.1568], ["Ga", 0.0, 0.5, 0.1932], ["Ga", 0.1667, 0.8333, 0.1932], ["Ga", 0.0, 0.0, 0.1932], ["Ga", 0.1667, 0.3333, 0.1932], ["Ga", 0.3333, 0.6667, 0.1932], ["Ga", 0.3333, 0.1667, 0.1932], ["Ga", 0.5, 0.5, 0.1932], ["Ga", 0.6667, 0.8333, 0.1932], ["Ga", 0.5, 0.0, 0.1932], ["Ga", 0.6667, 0.3333, 0.1932], ["Ga", 0.8333, 0.6667, 0.1932], ["Ga", 0.8333, 0.1667, 0.1932], ["N", 0.1667, 0.6667, 0.2051], ["N", 0.3333, 1.0, 0.2051], ["N", 0.1667, 0.1667, 0.2051], ["N", 0.3333, 0.5, 0.2051], ["N", 0.5, 0.8333, 0.2051], ["N", 0.5, 0.3333, 0.2051], ["N", 0.6667, 0.6667, 0.2051], ["N", 0.8333, 1.0, 0.2051], ["N", 0.6667, 0.1667, 0.2051], ["N", 0.8333, 0.5, 0.2051], ["N", 0.0, 0.8333, 0.2051], ["N", 1.0, 0.3333, 0.2051], ["H", 0.3333, 1.0, 0.224], ["H", 0.1667, 0.1667, 0.224], ["H", 0.3333, 0.5, 0.224], ["H", 0.5, 0.8333, 0.224], ["H", 0.6667, 0.6667, 0.224], ["H", 0.6667, 0.1667, 0.224], ["H", 0.8333, 0.5, 0.224], ["H", 0.0, 0.8333, 0.224], ["H", 1.0, 0.3333, 0.224], ["Ba", 0.3734, 0.2676, 0.8792], ["O", 0.1097, 0.7746, 0.9639], ["O", 0.103, 0.9759, 0.9075], ["O", 0.7862, 0.1193, 0.5578], ["Ba", 0.2598, 0.3969, 0.6523], ["O", 0.6007, 0.4037, 0.8537], ["Ba", 0.201, 0.2815, 0.9429], ["Ba", 0.368, 0.6174, 0.582], ["O", 0.673, 0.7392, 0.7334], ["O", 0.5743, 0.8375, 0.6067], ["Ba", 0.1024, 0.7582, 0.8812], ["O", 0.4944, 0.5049, 0.5581], ["O", 0.8865, 0.7166, 0.6138], ["Ba", 0.9798, 0.7468, 0.8218], ["Ba", 0.0553, 0.125, 0.8167], ["O", 0.2186, 0.6659, 0.913], ["O", 0.4116, 0.5783, 0.8472], ["Ba", 0.071, 0.9596, 0.6395], ["O", 0.9952, 0.3199, 0.9179], ["O", 0.229, 0.863, 0.839], ["O", 0.062, 0.6096, 0.7857], ["Ba", 0.0211, 0.2875, 0.7489], ["O", 0.8296, 0.6902, 0.5568], ["O", 0.8808, 0.4292, 0.7316], ["Ba", 0.5878, 0.3847, 0.9402], ["O", 0.5211, 0.0715, 0.6668], ["O", 0.0016, 0.5309, 0.5567], ["O", 0.1388, 0.7759, 0.6663], ["Ba", 0.6363, 0.1537, 0.7623], ["O", 0.1626, 0.5768, 0.613], ["Ba", 0.3307, 0.9814, 0.9348], ["O", 0.9126, 0.2062, 0.7907], ["O", 0.4185, 0.6545, 0.6641], ["O", 0.3063, 0.1944, 0.8026], ["O", 0.319, 0.0303, 0.6128], ["Ba", 0.6712, 0.4882, 0.587], ["O", 0.4356, 0.4689, 0.9082], ["La", 0.899, 0.6045, 0.7571], ["O", 0.7768, 0.9212, 0.6706], ["Ba", 0.2554, 0.2031, 0.5816], ["Ba", 0.7157, 0.8708, 0.7745], ["Ba", 0.1001, 0.5902, 0.701], ["Ba", 0.0655, 0.7639, 0.5775], ["O", 0.9952, 0.0608, 0.9647], ["Ba", 0.5411, 0.0566, 0.5824], ["La", 0.9512, 0.014, 0.8845], ["O", 0.3469, 0.176, 0.9627], ["O", 0.1024, 0.2089, 0.8614], ["Ba", 0.7387, 0.2266, 0.7001], ["O", 0.4662, 0.6377, 0.7832], ["O", 0.4238, 0.1579, 0.5525], ["O", 0.2794, 0.1723, 0.6626], ["Ba", 0.7692, 0.3712, 0.8828], ["O", 0.6832, 0.2709, 0.6113], ["O", 0.8264, 0.3793, 0.9735], ["O", 0.3111, 0.6152, 0.7255], ["O", 0.7462, 0.8827, 0.9095], ["Ba", 0.8995, 0.9412, 0.7124], ["O", 0.5156, 0.2049, 0.9071], ["Ba", 0.537, 0.8269, 0.7015], ["O", 0.6923, 0.8253, 0.9648], ["Ba", 0.6384, 0.7079, 0.6403], ["Ba", 0.9098, 0.8168, 0.9419], ["O", 0.1298, 0.1426, 0.7338], ["La", 0.4733, 0.2113, 0.6388], ["O", 0.4885, 0.9622, 0.7924], ["Ba", 0.5065, 0.4505, 0.8119], ["Ba", 0.4515, 0.5211, 0.7436], ["O", 0.0901, 0.7777, 0.7336], ["Ba", 0.7727, 0.0725, 0.9433], ["O", 0.1359, 0.4475, 0.974], ["Ba", 0.8257, 0.9191, 0.581], ["Ba", 0.1861, 0.0177, 0.7629], ["Ba", 0.9735, 0.335, 0.5853], ["Ba", 0.1774, 0.4586, 0.8772], ["O", 0.3823, 0.826, 0.5471], ["O", 0.1699, 0.3531, 0.5586], ["O", 0.8896, 0.8421, 0.856], ["Ba", 0.3319, 0.6955, 0.8183], ["O", 0.0584, 0.9958, 0.5566], ["La", 0.0308, 0.5244, 0.9376], ["O", 0.4534, 0.0069, 0.7311], ["O", 0.4637, 0.4977, 0.9652], ["Ba", 0.2889, 0.0041, 0.6972], ["Ba", 0.3512, 0.8137, 0.6391], ["Ba", 0.9611, 0.5503, 0.6388], ["O", 0.4634, 0.4218, 0.6226], ["O", 0.7275, 0.4585, 0.7863], ["Ba", 0.7985, 0.1161, 0.6421], ["O", 0.9881, 0.1115, 0.613], ["O", 0.7918, 0.0833, 0.7318], ["Ba", 0.306, 0.7747, 0.7582], ["O", 0.9492, 0.8775, 0.7857], ["O", 0.9359, 0.3509, 0.6688], ["Ba", 0.8913, 0.3979, 0.8124], ["Ba", 0.6244, 0.6487, 0.8738], ["Ba", 0.4219, 0.0778, 0.8251], ["O", 0.9992, 0.5184, 0.8547], ["O", 0.8645, 0.561, 0.9161], ["O", 0.5263, 0.9951, 0.9635], ["Ba", 0.4775, 0.6865, 0.9359]]}, "structure_after_r2scan": {"lattice_angstrom": [[9.567, 5.524, 0.0], [-9.567, 5.524, 0.0], [0.0, 0.0, 53.786]], "sites_fractional": [["Ga", 0.9929, 0.4997, 0.5245], ["Ga", 0.1661, 0.8322, 0.5146], ["Ga", 0.0213, 0.0049, 0.5241], ["Ga", 0.1698, 0.3436, 0.5248], ["Ga", 0.3399, 0.689, 0.5212], ["Ga", 0.3516, 0.1737, 0.5211], ["Ga", 0.4971, 0.5035, 0.5239], ["Ga", 0.6756, 0.836, 0.5144], ["Ga", 0.4874, 0.9849, 0.5223], ["Ga", 0.6407, 0.3128, 0.5218], ["Ga", 0.8291, 0.6655, 0.524], ["Ga", 0.8298, 0.1627, 0.5246], ["N", 0.1631, 0.6636, 0.5091], ["N", 0.3325, 0.9993, 0.5085], ["N", 0.18, 0.1773, 0.5113], ["N", 0.3341, 0.5136, 0.5114], ["N", 0.5113, 0.8379, 0.507], ["N", 0.4992, 0.3447, 0.5076], ["N", 0.6658, 0.6648, 0.5094], ["N", 0.8473, 0.0034, 0.5112], ["N", 0.66, 0.1559, 0.5106], ["N", 0.82, 0.4908, 0.5121], ["N", 0.9982, 0.8307, 0.5093], ["N", 0.9961, 0.3328, 0.5117], ["Ga", 0.1655, 0.6634, 0.4728], ["Ga", 0.3349, 0.002, 0.4723], ["Ga", 0.1694, 0.1695, 0.4746], ["Ga", 0.3336, 0.5013, 0.4747], ["Ga", 0.5001, 0.8338, 0.4717], ["Ga", 0.5005, 0.3356, 0.4727], ["Ga", 0.6658, 0.6633, 0.4732], ["Ga", 0.838, 0.0037, 0.4736], ["Ga", 0.6665, 0.1656, 0.4742], ["Ga", 0.831, 0.4981, 0.475], ["Ga", 0.9973, 0.8329, 0.4731], ["Ga", 0.9999, 0.3336, 0.475], ["N", 0.0, 0.5, 0.4615], ["N", 0.1667, 0.8333, 0.4615], ["N", 0.0, 0.0, 0.4615], ["N", 0.1667, 0.3333, 0.4615], ["N", 0.3333, 0.6667, 0.4615], ["N", 0.3333, 0.1667, 0.4615], ["N", 0.5, 0.5, 0.4615], ["N", 0.6667, 0.8333, 0.4615], ["N", 0.5, 0.0, 0.4615], ["N", 0.6667, 0.3333, 0.4615], ["N", 0.8333, 0.6667, 0.4615], ["N", 0.8333, 0.1667, 0.4615], ["Ga", 0.0, 0.5, 0.4251], ["Ga", 0.1667, 0.8333, 0.4251], ["Ga", 0.0, 0.0, 0.4251], ["Ga", 0.1667, 0.3333, 0.4251], ["Ga", 0.3333, 0.6667, 0.4251], ["Ga", 0.3333, 0.1667, 0.4251], ["Ga", 0.5, 0.5, 0.4251], ["Ga", 0.6667, 0.8333, 0.4251], ["Ga", 0.5, 0.0, 0.4251], ["Ga", 0.6667, 0.3333, 0.4251], ["Ga", 0.8333, 0.6667, 0.4251], ["Ga", 0.8333, 0.1667, 0.4251], ["N", 0.1667, 0.6667, 0.4132], ["N", 0.3333, 1.0, 0.4132], ["N", 0.1667, 0.1667, 0.4132], ["N", 0.3333, 0.5, 0.4132], ["N", 0.5, 0.8333, 0.4132], ["N", 0.5, 0.3333, 0.4132], ["N", 0.6667, 0.6667, 0.4132], ["N", 0.8333, 1.0, 0.4132], ["N", 0.6667, 0.1667, 0.4132], ["N", 0.8333, 0.5, 0.4132], ["N", 0.0, 0.8333, 0.4132], ["N", 1.0, 0.3333, 0.4132], ["Ga", 0.1667, 0.6667, 0.3768], ["Ga", 0.3333, 1.0, 0.3768], ["Ga", 0.1667, 0.1667, 0.3768], ["Ga", 0.3333, 0.5, 0.3768], ["Ga", 0.5, 0.8333, 0.3768], ["Ga", 0.5, 0.3333, 0.3768], ["Ga", 0.6667, 0.6667, 0.3768], ["Ga", 0.8333, 1.0, 0.3768], ["Ga", 0.6667, 0.1667, 0.3768], ["Ga", 0.8333, 0.5, 0.3768], ["Ga", 0.0, 0.8333, 0.3768], ["Ga", 1.0, 0.3333, 0.3768], ["N", 0.0, 0.5, 0.3649], ["N", 0.1667, 0.8333, 0.3649], ["N", 0.0, 0.0, 0.3649], ["N", 0.1667, 0.3333, 0.3649], ["N", 0.3333, 0.6667, 0.3649], ["N", 0.3333, 0.1667, 0.3649], ["N", 0.5, 0.5, 0.3649], ["N", 0.6667, 0.8333, 0.3649], ["N", 0.5, 0.0, 0.3649], ["N", 0.6667, 0.3333, 0.3649], ["N", 0.8333, 0.6667, 0.3649], ["N", 0.8333, 0.1667, 0.3649], ["Ga", 0.0, 0.5, 0.3285], ["Ga", 0.1667, 0.8333, 0.3285], ["Ga", 0.0, 0.0, 0.3285], ["Ga", 0.1667, 0.3333, 0.3285], ["Ga", 0.3333, 0.6667, 0.3285], ["Ga", 0.3333, 0.1667, 0.3285], ["Ga", 0.5, 0.5, 0.3285], ["Ga", 0.6667, 0.8333, 0.3285], ["Ga", 0.5, 0.0, 0.3285], ["Ga", 0.6667, 0.3333, 0.3285], ["Ga", 0.8333, 0.6667, 0.3285], ["Ga", 0.8333, 0.1667, 0.3285], ["N", 0.1667, 0.6667, 0.3166], ["N", 0.3333, 1.0, 0.3166], ["N", 0.1667, 0.1667, 0.3166], ["N", 0.3333, 0.5, 0.3166], ["N", 0.5, 0.8333, 0.3166], ["N", 0.5, 0.3333, 0.3166], ["N", 0.6667, 0.6667, 0.3166], ["N", 0.8333, 1.0, 0.3166], ["N", 0.6667, 0.1667, 0.3166], ["N", 0.8333, 0.5, 0.3166], ["N", 0.0, 0.8333, 0.3166], ["N", 1.0, 0.3333, 0.3166], ["H", 0.3333, 1.0, 0.2976], ["H", 0.1667, 0.1667, 0.2976], ["H", 0.3333, 0.5, 0.2976], ["H", 0.5, 0.8333, 0.2976], ["H", 0.6667, 0.6667, 0.2976], ["H", 0.6667, 0.1667, 0.2976], ["H", 0.8333, 0.5, 0.2976], ["H", 0.0, 0.8333, 0.2976], ["H", 1.0, 0.3333, 0.2976], ["Ga", 0.9876, 0.4871, 0.9994], ["Ga", 0.1591, 0.8235, 0.9968], ["Ga", 0.0017, 0.0154, 0.9971], ["Ga", 0.1711, 0.3507, 0.0013], ["Ga", 0.3119, 0.6414, 0.0004], ["Ga", 0.3401, 0.1657, 0.9965], ["Ga", 0.4986, 0.4951, 0.9984], ["Ga", 0.6622, 0.8262, 0.9971], ["Ga", 0.4979, 0.9914, 0.9967], ["Ga", 0.6898, 0.3383, 0.0007], ["Ga", 0.8345, 0.6731, 0.0076], ["Ga", 0.8302, 0.1649, 0.0063], ["N", 0.1556, 0.6583, 0.0118], ["N", 0.3297, 0.9927, 0.0097], ["N", 0.1739, 0.1775, 0.0099], ["N", 0.3412, 0.4985, 0.0144], ["N", 0.4897, 0.8193, 0.0096], ["N", 0.5118, 0.3316, 0.0099], ["N", 0.6629, 0.6636, 0.0122], ["N", 0.8282, 0.9961, 0.0118], ["N", 0.6615, 0.1607, 0.0125], ["N", 0.8378, 0.5097, 0.0147], ["N", 0.002, 0.8446, 0.0106], ["N", 0.9969, 0.3298, 0.0136], ["Ga", 0.1655, 0.6665, 0.0478], ["Ga", 0.3332, 0.9991, 0.0464], ["Ga", 0.1689, 0.1688, 0.0469], ["Ga", 0.3349, 0.5005, 0.0493], ["Ga", 0.4981, 0.8312, 0.0466], ["Ga", 0.501, 0.333, 0.0468], ["Ga", 0.6631, 0.6658, 0.0485], ["Ga", 0.8327, 0.9973, 0.0482], ["Ga", 0.6634, 0.1651, 0.0488], ["Ga", 0.8339, 0.4999, 0.05], ["Ga", 0.0037, 0.8378, 0.048], ["Ga", 0.0012, 0.3343, 0.0495], ["N", 0.0, 0.5, 0.0602], ["N", 0.1667, 0.8333, 0.0602], ["N", 0.0, 0.0, 0.0602], ["N", 0.1667, 0.3333, 0.0602], ["N", 0.3333, 0.6667, 0.0602], ["N", 0.3333, 0.1667, 0.0602], ["N", 0.5, 0.5, 0.0602], ["N", 0.6667, 0.8333, 0.0602], ["N", 0.5, 0.0, 0.0602], ["N", 0.6667, 0.3333, 0.0602], ["N", 0.8333, 0.6667, 0.0602], ["N", 0.8333, 0.1667, 0.0602], ["Ga", 0.0, 0.5, 0.0966], ["Ga", 0.1667, 0.8333, 0.0966], ["Ga", 0.0, 0.0, 0.0966], ["Ga", 0.1667, 0.3333, 0.0966], ["Ga", 0.3333, 0.6667, 0.0966], ["Ga", 0.3333, 0.1667, 0.0966], ["Ga", 0.5, 0.5, 0.0966], ["Ga", 0.6667, 0.8333, 0.0966], ["Ga", 0.5, 0.0, 0.0966], ["Ga", 0.6667, 0.3333, 0.0966], ["Ga", 0.8333, 0.6667, 0.0966], ["Ga", 0.8333, 0.1667, 0.0966], ["N", 0.1667, 0.6667, 0.1085], ["N", 0.3333, 1.0, 0.1085], ["N", 0.1667, 0.1667, 0.1085], ["N", 0.3333, 0.5, 0.1085], ["N", 0.5, 0.8333, 0.1085], ["N", 0.5, 0.3333, 0.1085], ["N", 0.6667, 0.6667, 0.1085], ["N", 0.8333, 1.0, 0.1085], ["N", 0.6667, 0.1667, 0.1085], ["N", 0.8333, 0.5, 0.1085], ["N", 0.0, 0.8333, 0.1085], ["N", 1.0, 0.3333, 0.1085], ["Ga", 0.1667, 0.6667, 0.1449], ["Ga", 0.3333, 1.0, 0.1449], ["Ga", 0.1667, 0.1667, 0.1449], ["Ga", 0.3333, 0.5, 0.1449], ["Ga", 0.5, 0.8333, 0.1449], ["Ga", 0.5, 0.3333, 0.1449], ["Ga", 0.6667, 0.6667, 0.1449], ["Ga", 0.8333, 1.0, 0.1449], ["Ga", 0.6667, 0.1667, 0.1449], ["Ga", 0.8333, 0.5, 0.1449], ["Ga", 0.0, 0.8333, 0.1449], ["Ga", 1.0, 0.3333, 0.1449], ["N", 0.0, 0.5, 0.1568], ["N", 0.1667, 0.8333, 0.1568], ["N", 0.0, 0.0, 0.1568], ["N", 0.1667, 0.3333, 0.1568], ["N", 0.3333, 0.6667, 0.1568], ["N", 0.3333, 0.1667, 0.1568], ["N", 0.5, 0.5, 0.1568], ["N", 0.6667, 0.8333, 0.1568], ["N", 0.5, 0.0, 0.1568], ["N", 0.6667, 0.3333, 0.1568], ["N", 0.8333, 0.6667, 0.1568], ["N", 0.8333, 0.1667, 0.1568], ["Ga", 0.0, 0.5, 0.1932], ["Ga", 0.1667, 0.8333, 0.1932], ["Ga", 0.0, 0.0, 0.1932], ["Ga", 0.1667, 0.3333, 0.1932], ["Ga", 0.3333, 0.6667, 0.1932], ["Ga", 0.3333, 0.1667, 0.1932], ["Ga", 0.5, 0.5, 0.1932], ["Ga", 0.6667, 0.8333, 0.1932], ["Ga", 0.5, 0.0, 0.1932], ["Ga", 0.6667, 0.3333, 0.1932], ["Ga", 0.8333, 0.6667, 0.1932], ["Ga", 0.8333, 0.1667, 0.1932], ["N", 0.1667, 0.6667, 0.2051], ["N", 0.3333, 1.0, 0.2051], ["N", 0.1667, 0.1667, 0.2051], ["N", 0.3333, 0.5, 0.2051], ["N", 0.5, 0.8333, 0.2051], ["N", 0.5, 0.3333, 0.2051], ["N", 0.6667, 0.6667, 0.2051], ["N", 0.8333, 1.0, 0.2051], ["N", 0.6667, 0.1667, 0.2051], ["N", 0.8333, 0.5, 0.2051], ["N", 0.0, 0.8333, 0.2051], ["N", 1.0, 0.3333, 0.2051], ["H", 0.3333, 1.0, 0.224], ["H", 0.1667, 0.1667, 0.224], ["H", 0.3333, 0.5, 0.224], ["H", 0.5, 0.8333, 0.224], ["H", 0.6667, 0.6667, 0.224], ["H", 0.6667, 0.1667, 0.224], ["H", 0.8333, 0.5, 0.224], ["H", 0.0, 0.8333, 0.224], ["H", 1.0, 0.3333, 0.224], ["Ba", 0.3802, 0.2407, 0.8792], ["O", 0.1143, 0.7706, 0.9645], ["O", 0.1174, 0.9789, 0.9093], ["O", 0.7967, 0.1277, 0.5576], ["Ba", 0.2733, 0.4248, 0.65], ["O", 0.607, 0.3709, 0.8532], ["Ba", 0.2073, 0.2657, 0.9416], ["Ba", 0.3877, 0.6203, 0.584], ["O", 0.6705, 0.7592, 0.7329], ["O", 0.5922, 0.8525, 0.6061], ["Ba", 0.1114, 0.7429, 0.8805], ["O", 0.4964, 0.496, 0.5573], ["O", 0.8994, 0.729, 0.613], ["Ba", 0.0154, 0.7673, 0.8208], ["Ba", 0.0773, 0.1412, 0.8147], ["O", 0.2313, 0.6568, 0.9145], ["O", 0.4315, 0.5678, 0.8485], ["Ba", 0.0691, 0.9761, 0.6412], ["O", 0.0045, 0.3144, 0.9205], ["O", 0.2581, 0.8645, 0.8401], ["O", 0.0653, 0.6198, 0.7859], ["Ba", 0.0218, 0.2984, 0.747], ["O", 0.8323, 0.7078, 0.5563], ["O", 0.8882, 0.4462, 0.7311], ["Ba", 0.5938, 0.3727, 0.9403], ["O", 0.5257, 0.0834, 0.6661], ["O", 0.0005, 0.5394, 0.5572], ["O", 0.1521, 0.7895, 0.6656], ["Ba", 0.644, 0.1714, 0.7626], ["O", 0.187, 0.5648, 0.616], ["Ba", 0.3379, 0.9697, 0.9348], ["O", 0.9274, 0.2162, 0.7897], ["O", 0.444, 0.6822, 0.6643], ["O", 0.3236, 0.1905, 0.8015], ["O", 0.3462, 0.055, 0.6102], ["Ba", 0.6847, 0.498, 0.5866], ["O", 0.4386, 0.4444, 0.9087], ["La", 0.9043, 0.6137, 0.758], ["O", 0.8389, 0.9445, 0.6652], ["Ba", 0.2686, 0.2235, 0.5826], ["Ba", 0.7213, 0.8859, 0.7762], ["Ba", 0.1069, 0.6104, 0.7022], ["Ba", 0.0704, 0.7785, 0.577], ["O", 0.9954, 0.0562, 0.9646], ["Ba", 0.5601, 0.0641, 0.5834], ["La", 0.9617, 0.9936, 0.8838], ["O", 0.3501, 0.1653, 0.963], ["O", 0.1119, 0.1934, 0.8615], ["Ba", 0.7394, 0.2519, 0.6996], ["O", 0.4864, 0.6408, 0.785], ["O", 0.4923, 0.1957, 0.5465], ["O", 0.2932, 0.1916, 0.6607], ["Ba", 0.7814, 0.3543, 0.8835], ["O", 0.7015, 0.2843, 0.6111], ["O", 0.8352, 0.377, 0.975], ["O", 0.3219, 0.6403, 0.727], ["O", 0.7581, 0.8716, 0.9088], ["Ba", 0.9016, 0.9547, 0.7121], ["O", 0.5304, 0.191, 0.9081], ["Ba", 0.5354, 0.8458, 0.7048], ["O", 0.6926, 0.8172, 0.9646], ["Ba", 0.6589, 0.7264, 0.6407], ["Ba", 0.9149, 0.808, 0.9415], ["O", 0.1272, 0.1508, 0.7319], ["La", 0.4835, 0.2256, 0.6378], ["O", 0.5205, 0.9638, 0.7926], ["Ba", 0.5243, 0.4456, 0.8116], ["Ba", 0.4603, 0.5375, 0.7439], ["O", 0.0949, 0.7879, 0.734], ["Ba", 0.7745, 0.0595, 0.9414], ["O", 0.1848, 0.4882, 0.9757], ["Ba", 0.8406, 0.9359, 0.5812], ["Ba", 0.1942, 0.0324, 0.7611], ["Ba", 0.9843, 0.3457, 0.5858], ["Ba", 0.1933, 0.4458, 0.8781], ["O", 0.3818, 0.8312, 0.5474], ["O", 0.1755, 0.3608, 0.5582], ["O", 0.9087, 0.8055, 0.8604], ["Ba", 0.3653, 0.7004, 0.8207], ["O", 0.0801, 0.0058, 0.556], ["La", 0.041, 0.5201, 0.9384], ["O", 0.4455, 0.0263, 0.7327], ["O", 0.4702, 0.4884, 0.9655], ["Ba", 0.2928, 0.0206, 0.6967], ["Ba", 0.3697, 0.8337, 0.64], ["Ba", 0.982, 0.5676, 0.6386], ["O", 0.4676, 0.4374, 0.6186], ["O", 0.7303, 0.442, 0.785], ["Ba", 0.8211, 0.1399, 0.6428], ["O", 0.009, 0.1351, 0.611], ["O", 0.7885, 0.1003, 0.7286], ["Ba", 0.31, 0.7892, 0.7608], ["O", 0.9631, 0.8952, 0.7875], ["O", 0.9392, 0.3701, 0.6689], ["Ba", 0.9033, 0.4026, 0.813], ["Ba", 0.6406, 0.6228, 0.875], ["Ba", 0.4483, 0.0826, 0.8248], ["O", 0.0152, 0.505, 0.8566], ["O", 0.8698, 0.549, 0.9171], ["O", 0.5362, 0.9982, 0.964], ["Ba", 0.4787, 0.6685, 0.935]]}, "definitions": "The barrier for holes is the channel's valence edge less the insulator's, and that for electrons is the insulator's conduction edge less the channel's. By our own rule, the glass's valence edge passes over one filled level for every 20 anions, which in oxides usually puts it 0.2 to 0.7 eV under the highest, and with nitrogen can put it further. Its conduction edge passes over up to as many empty levels that are spread over fewer than ten atoms.", "run_times": ["r²SCAN and HSE06 on the channel's crystal (4 atoms): 11 s on 16 vCPUs (Intel Xeon).", "melt, quench and vibrations of the glass with PET-MAD, 6 runs (88 atoms): 1,085 to 1,331 s each on 4 vCPUs (AMD EPYC).", "r²SCAN relaxation of the glass in the DFT code, 6 runs (88 atoms): 281 to 1,366 s each on 16 vCPUs (AMD EPYC, Intel Xeon).", "levels of the glass in the DFT code, once with HSE06 and twice with dielectric-dependent PBE0, 6 runs (88 atoms): 276 to 841 s each on 16 vCPUs (AMD EPYC, Intel Xeon).", "melt and quench of the insulator on the channel with PET-MAD, 10 runs (269 atoms): 839 to 2,371 s each on 16 vCPUs (AMD EPYC).", "r²SCAN relaxation of the stack in the DFT code, 10 runs (359 atoms): 612 to 1,349 s each on 16 vCPUs (AMD EPYC, Intel Xeon)."]}